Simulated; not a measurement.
{"formula": "In7Sn2Bi3", "space_group": "P2/m", "property": "Mössbauer parameters", "of": {"nucleus": "119Sn"}, "method": {"name": "r²SCAN+rVV10", "program": "dft", "known_error": "In our tests its isomer shifts missed 27 measured ones by 0.12 mm/s on average, and its splittings were typically a quarter off, and too large for tin(II)."}, "notes": ["The parameters are for atoms at rest. Velocities are for the γ ray of 23.87 keV. The splitting has the sign of eQVzz, for the excited level's tabulated quadrupole moment Q of −132 mb (Stone, IAEA, INDC(NDS)-0833, 2021).", "The isomer shift is against CaSnO₃ or SnO₂, from the density at the nucleus by a straight line that is fitted to the measured shifts of 27 sites. How well it ranks similar crystals hasn't been tested.", "Spin–orbit coupling is left out, which can move the gradients at and beside In, Sn and Bi. In our tests it moved some heavy elements' by next to nothing, and Bi's in Bi₂Se₃ by over half.", "Where the asymmetry is near 1, the signs and Vzz's axis say little."], "caution": "The crystal's structure or ground state is in some doubt; see the notes after the results.", "structure": {"cell": {"a": 6.405, "b": 3.225, "c": 16.255, "beta": 93.05}, "sites": [["In", "1a", 0, 0, 0], ["In", "2m", 0.2331, 0, 0.8333], ["In", "2n", 0.2311, 0.5, 0.1626], ["In", "2n", 0.2589, 0.5, 0.5103], ["Sn", "2n", -0.011, 0.5, 0.6658], ["Bi", "1e", 0.5, 0.5, 0], ["Bi", "2m", 0.4834, 0, 0.322]], "relaxed_in": "r²SCAN+rVV10", "starting_structure": "a calculated one from the Alexandria database"}, "values": {"sites": {"Sn": {"isomer_shift_mm_per_s": 2.81, "quadrupole_splitting_mm_per_s": -0.79, "Vzz_1e21_V_per_m2": 8.29, "asymmetry": 0.97, "Vzz_axis": "at 63° to its shortest bond (to In)"}}}, "ground_state": {"method": "r²SCAN+rVV10", "program": "dft", "energy_above_hull_meV_per_atom": 101, "magnetic_order": "none"}, "notes_on_the_results": {"notes": ["At Sn, a coarser mesh of k-points changes the quadrupole splitting by 0.05 mm/s.", "By Löwdin's projections, Sn's valence shell holds 1.61 s and 2.32 p electrons, of which the p orbital along the axis of Vzz holds 0.73 electrons, and the two across it 0.80 each on average. These counts move charge from anions to cations, so they compare only between sites with like neighbours, and to about 0.03 electron. In our tests an imbalance of under 0.2 electron followed the gradient poorly. In a few test crystals an s electron was worth about +3.6 mm/s of shift, and a p electron −0.4.", "The remaining notes are on the crystal's structure and ground state.", "The crystal's relaxation moved far from the starting structure."]}, "run_times": {"this_property": ["r²SCAN+rVV10 single point with electric field gradients, 2 runs (12 atoms): 15 s (264 k-points) and 24 s (576 k-points) on 16 vCPUs (AMD EPYC).", "r²SCAN+rVV10 single point (12 atoms, 264 k-points): 21 s on 16 vCPUs (AMD EPYC).", "Together these used 16 vCPU-minutes."]}}